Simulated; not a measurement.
{"conductor": "Mo (bcc)", "grain_boundary": "asymmetric 48.9° boundary (1 -4 0)/(-10 -2 7) (Σ51)", "guest": "O", "series": ["One O atom in each repeat of the asymmetric 48.9° boundary (1 -4 0)/(-10 -2 7) (Σ51) of Mo (bcc)"], "method_of_the_energies": "Plane-wave PAW DFT in our DFT code, at 0 K, without vibrations or spin–orbit coupling. The periodic cell has 257 atoms, and two boundaries about 17 Å apart, which an inversion makes alike. r²SCAN relaxed its atoms (to 0.015 eV/Å, on a coarser mesh, and without the program's test for saddles) and its third vector. The energies are single points on a mesh of 16 k-points in the whole zone, in a single layer along the normal, with a Gaussian smearing of 0.15 eV extrapolated to none, and with the search for lower electronic states on. Those in PBEsol and RPBE are on r²SCAN's structures, scaled evenly to each method's own bulk volume. The plane waves fade out smoothly around 540 eV in r²SCAN, 510 eV in PBEsol and 510 eV in RPBE. The segregation energy is the cost of moving the guest to the boundary from the perfect crystal, so a negative one favours the boundary. In the perfect crystal the guest has the lowest of 3 forms that r²SCAN relaxed, in holes that a learned potential proposed or in an atom's place. That cell is fixed, and has 144 sites and 64 k-points. Any of the host's atoms that are gained or lost count at the bulk's energy. The clean boundary has the same cutoffs and k-points.", "method_of_the_resistance": "Landauer transmission at zero bias between two semi-infinite perfect crystals, from plane-wave PAW DFT in our DFT code, in r²SCAN, PBEsol and LAK (the meta-GGA of Lebeda, Aschebrock and Kümmel), all on one structure. The junction's potential comes from a slab of 364 atoms, with about 15 Å or more of each crystal, k-points that span 38 Å or more, a Gaussian smearing of 0.1 eV and no search for lower electronic states. Each crystal's potential comes from a bulk run of its own. The plane waves fade out smoothly around 540 eV in r²SCAN, 510 eV in PBEsol and 570 eV in LAK. The conductance per area, G, is averaged over the electrons' energies at 300 K, with the atoms at rest, and is summed over 42 inequivalent k-points in r²SCAN, on a fixed mesh of 10×8. With G₁ and G₂ the perfect crystals' ballistic conductances, the specific resistance is 1/G − (1/G₁ + 1/G₂)/2, a formula that takes the arriving electrons' directions to be randomised. 1 fΩ m² is 10⁻¹⁵ Ω m². The junction is one boundary of the periodic cell, cut midway to the next on each side, and not relaxed again. The program's second, refined self-consistent run was left out.", "structure_found_by": "The clean boundary is the lowest that r²SCAN relaxed after a search on learned potentials. The learned potential PET-MAD relaxed one O atom in each of 209 of the boundary's holes, which gave 121 unlike sites that lie within 4 Å of its plane and beside a disturbed atom. This series takes that potential's three lowest, and others spread evenly over its ranks. This one was number 49 from the lowest, and r²SCAN relaxed it, with no annealing. The guests repeat with the cell.", "tests": "For three lone O and C atoms at such boundaries in Ru and Cu, finer meshes at the boundary changed the segregation energy by at most 0.025 eV (2.5%). A finer sum over k-points, with 15 Å of each crystal in place of 11, changed the added resistance by at most 3% of itself. Thicker grains weren't tested with a guest. Without one, grains about 1.7 times as thick changed the resistance by 7% in MoSi2, by 4% in Cu and by under 2% in seven other conductors. On 15 ordered grain boundaries in 11 conductors, 25 Å of each crystal in the slab changed the resistance by at most 0.5%. As a second code, SIESTA with TBtrans repeated 21 of our smaller general boundaries and faults in PBEsol, on the same structures and by the same formula. Of those, 9 had guests, and all were drawn at random. Our DFT code's whole resistance differed from SIESTA's by a median 0.9%, and by at most 19%.", "lab_check": "We found no usable measurement of what a known amount of an impurity adds to a boundary's resistance. On elemental metals' clean boundaries this method missed its lab check, as in earlier studies, since real polycrystals resisted up to several times as much. These energies haven't been compared with measurements.", "geometry": {"chosen": "At random, from the boundaries with unlike planes on the two sides that fit a small periodic cell, are turned by over 15° and lie over 10° from a symmetric one, leaving out those near Σ3 to Σ11. It stands for a general boundary, but isn't a draw from a real film's.", "lower grain": {"plane": "(1 -4 0)", "along_x": "[0 0 -1]"}, "upper grain": {"plane": "(-10 -2 7)", "along_x": "[-1 -2 -2]"}, "disorientation_deg": 48.9, "that_smallest_equivalent_rotation's_axis_from_the_boundary's_normal_deg": 46, "sigma": 51, "largest_strain_of_either_grain_in_the_plane_percent": 0.0, "r²SCAN_lattice_constants_A": [3.151, 3.151, 3.151]}, "guests_per_nm2": 0.81, "segregation_energy_eV": {"r²SCAN": -1.92, "PBEsol": -1.9, "RPBE": -1.78}, "resistance": {"r²SCAN": {"specific_resistance_fOhm_m2": 1.01, "conductance_per_fOhm_m2": 0.5461, "perfect_crystal's_ballistic_conductance_per_fOhm_m2": {"lower grain": 1.24, "upper grain": 1.18}, "percent_of_channels_reflected": {"lower grain": 56.1, "upper grain": 53.9}, "percent_that_must_reflect_for_want_of_a_channel_at_the_same_wavevector_of_this_cell": {"lower grain": 9.0, "upper grain": 4.0}, "change_in_the_resistance_on_every_other_k_point_percent": -0.4}, "PBEsol": {"specific_resistance_fOhm_m2": 0.969, "conductance_per_fOhm_m2": 0.5659, "perfect_crystal's_ballistic_conductance_per_fOhm_m2": {"lower grain": 1.28, "upper grain": 1.22}, "percent_of_channels_reflected": {"lower grain": 56.0, "upper grain": 53.7}, "percent_that_must_reflect_for_want_of_a_channel_at_the_same_wavevector_of_this_cell": {"lower grain": 9.0, "upper grain": 4.0}, "change_in_the_resistance_on_every_other_k_point_percent": 0.3}, "LAK": {"specific_resistance_fOhm_m2": 1.06, "conductance_per_fOhm_m2": 0.523, "perfect_crystal's_ballistic_conductance_per_fOhm_m2": {"lower grain": 1.2, "upper grain": 1.14}, "percent_of_channels_reflected": {"lower grain": 56.3, "upper grain": 54.2}, "percent_that_must_reflect_for_want_of_a_channel_at_the_same_wavevector_of_this_cell": {"lower grain": 9.0, "upper grain": 4.0}, "change_in_the_resistance_on_every_other_k_point_percent": -0.1}}, "its_range_across_methods_as_percent_of_their_mean": 8.6, "resistivity_that_one_such_boundary_across_a_line_every_10_nm_would_add_uOhm_cm": {"r²SCAN": 10.1, "PBEsol": 9.69, "LAK": 10.6}, "the_clean_boundary": {"r²SCAN_energy_J_m2": 2.24, "specific_resistance_fOhm_m2": {"r²SCAN": 1.02, "PBEsol": 0.982, "LAK": 1.07}}, "added_resistance": {"fOhm_m2": {"r²SCAN": -0.012, "PBEsol": -0.013, "LAK": -0.01}, "as_percent_of_the_clean": {"r²SCAN": -1.2, "PBEsol": -1.3, "LAK": -1.0}, "agreement": "It's within our margin of 1.5% in every method.", "fOhm_m2_on_every_other_k_point": {"r²SCAN": -0.023, "PBEsol": -0.022, "LAK": -0.018}}, "the_boundary": {"about": "In r²SCAN, against the perfect crystal with as many atoms. An atom is disturbed if its dozen or so nearest neighbours lie, as a root mean square, over 0.27 Å from their places on either side. Those counts, the distances and the holes are of the host's atoms alone. A guest's neighbours reach to 1.25 times its shortest bond to another element, allowing for the atoms' sizes.", "guests": [{"height_over_the_boundary's_plane_A": 0.6, "neighbours_A": [["Mo", 2.04], ["Mo", 2.1], ["Mo", 2.12], ["Mo", 2.15], ["Mo", 2.21], ["Mo", 2.28]], "Voronoi_volume_A3": 10.3, "Bader_charge_e": -1.27}], "the_guest_in_the_bulk": {"sort": "an added atom", "neighbours_A": [["Mo", 1.94], ["Mo", 1.94], ["Mo", 2.12], ["Mo", 2.2], ["Mo", 2.28], ["Mo", 2.42]], "Voronoi_volume_A3": 9.8, "Bader_charge_e": -1.28}, "farthest_that_a_host_atom_moved_A": 0.33, "with_the_guests": {"repeat's_area_A2": 122.8, "excess_volume_A3_per_A2": 0.3, "disturbed_atoms_per_nm2": 33.4, "thickness_of_their_layer_A": 6.3, "change_in_pairs_within_3.8_A_per_nm2": {"Mo–Mo": -10.6}, "shortest_distances_A": {"Mo–Mo": {"here": 2.42, "in_the_bulk": 2.73}}, "roomiest_hole's_distance_to_its_atoms_A": {"here": 2.2, "in_the_bulk": 1.76}}, "clean": {"repeat's_area_A2": 122.8, "excess_volume_A3_per_A2": 0.25, "disturbed_atoms_per_nm2": 34.2, "thickness_of_their_layer_A": 6.2, "change_in_pairs_within_3.8_A_per_nm2": {"Mo–Mo": -9.0}, "shortest_distances_A": {"Mo–Mo": {"here": 2.43, "in_the_bulk": 2.73}}, "roomiest_hole's_distance_to_its_atoms_A": {"here": 2.2, "in_the_bulk": 1.76}}}, "structure": {"repeat_in_the_plane_A": [[9.4523, 0.0, 0.0], [0.0, 12.991, 0.0]], "lower_crystal": {"fills_the_heights_below_A": 0.0, "vectors_A": [[-3.1508, 0.0, 0.0], [0.0, -12.991, 0.0], [1.5754, -4.9671, 0.3821]], "atoms_A": [["Mo", 5.514, 8.979, -0.191]]}, "atoms_between_A": [["Mo", 3.939, 4.015, 0.182], ["Mo", 7.088, 4.015, 0.187], ["Mo", 0.784, 4.013, 0.196], ["Mo", 8.662, 12.035, 0.568], ["Mo", 5.51, 12.034, 0.576], ["Mo", 2.36, 12.033, 0.578], ["Mo", 0.787, 7.071, 0.945], ["Mo", 3.939, 7.069, 0.954], ["Mo", 7.09, 7.064, 0.969], ["Mo", 2.363, 2.104, 1.333], ["Mo", 5.514, 2.103, 1.341], ["Mo", 8.663, 2.1, 1.348], ["Mo", 0.783, 10.125, 1.709], ["Mo", 3.932, 10.125, 1.713], ["Mo", 7.082, 10.121, 1.728], ["Mo", 2.367, 5.165, 2.089], ["Mo", 5.518, 5.156, 2.113], ["Mo", 8.669, 5.153, 2.123], ["Mo", 7.086, 0.195, 2.476], ["Mo", 3.935, 0.187, 2.482], ["Mo", 0.778, 0.188, 2.488], ["Mo", 8.669, 8.21, 2.863], ["Mo", 2.37, 8.218, 2.876], ["Mo", 5.518, 8.203, 2.892], ["Mo", 3.941, 3.253, 3.23], ["Mo", 7.092, 3.257, 3.245], ["Mo", 0.781, 3.246, 3.254], ["Mo", 8.655, 11.277, 3.603], ["Mo", 5.501, 11.27, 3.632], ["Mo", 2.353, 11.274, 3.646], ["Mo", 0.786, 6.312, 3.99], ["Mo", 3.955, 6.302, 4.015], ["Mo", 7.094, 6.297, 4.064], ["Mo", 5.512, 1.339, 4.375], ["Mo", 2.342, 1.338, 4.378], ["Mo", 8.663, 1.325, 4.417], ["Mo", 0.788, 9.371, 4.731], ["Mo", 3.922, 9.372, 4.761], ["Mo", 7.062, 9.352, 4.774], ["Mo", 2.376, 4.406, 5.072], ["Mo", 5.523, 4.427, 5.184], ["Mo", 8.66, 4.403, 5.199], ["Mo", 7.068, 12.449, 5.498], ["Mo", 3.928, 12.418, 5.545], ["Mo", 0.786, 12.428, 5.546], ["Mo", 2.419, 7.445, 5.904], ["Mo", 8.652, 7.447, 5.912], ["Mo", 5.562, 7.417, 6.003], ["Mo", 3.965, 2.465, 6.211], ["Mo", 7.082, 2.477, 6.224], ["Mo", 0.697, 2.483, 6.328], ["Mo", 8.613, 10.508, 6.523], ["Mo", 5.375, 10.524, 6.645], ["Mo", 2.302, 10.622, 6.825], ["Mo", 0.852, 5.618, 6.965], ["Mo", 3.989, 5.594, 7.127], ["Mo", 7.185, 5.501, 7.284], ["Mo", 2.471, 0.589, 7.391], ["Mo", 5.484, 0.661, 7.499], ["Mo", 8.738, 0.448, 7.569], ["Mo", 0.868, 8.577, 7.635], ["Mo", 3.94, 8.58, 7.758], ["Mo", 2.413, 3.59, 7.85], ["Mo", 7.036, 8.574, 7.857], ["Mo", 5.41, 3.589, 8.142], ["Mo", 6.874, 11.763, 8.311], ["Mo", 7.861, 2.641, 8.741], ["Mo", 8.885, 7.034, 8.986], ["Mo", 9.053, 10.316, 9.098], ["Mo", 0.279, 4.537, 9.257], ["Mo", 0.979, 1.929, 9.375], ["Mo", 1.532, 12.237, 9.409], ["O", 6.835, 9.937, 9.445], ["Mo", 2.589, 6.903, 9.449], ["Mo", 4.132, 12.005, 9.669], ["Mo", 2.182, 9.661, 9.669], ["Mo", 3.719, 1.613, 9.744], ["Mo", 5.323, 6.563, 9.934], ["Mo", 3.233, 4.354, 9.997], ["Mo", 4.838, 9.221, 10.078], ["Mo", 6.318, 1.155, 10.37], ["Mo", 5.848, 3.904, 10.579], ["Mo", 6.825, 11.505, 10.875], ["Mo", 7.456, 8.697, 10.939], ["Mo", 7.824, 6.039, 11.037], ["Mo", 8.906, 0.744, 11.137], ["Mo", 8.409, 3.415, 11.18], ["Mo", 0.56, 8.397, 11.416], ["Mo", 0.079, 11.122, 11.467], ["Mo", 1.056, 5.78, 11.557], ["Mo", 1.609, 3.067, 11.733], ["Mo", 2.161, 0.415, 11.786], ["Mo", 2.721, 10.746, 11.936], ["Mo", 3.223, 8.033, 11.995], ["Mo", 3.712, 5.438, 12.205], ["Mo", 4.245, 2.671, 12.328], ["Mo", 4.749, 0.045, 12.359], ["Mo", 5.274, 10.334, 12.588], ["Mo", 5.791, 7.656, 12.683], ["Mo", 6.32, 4.996, 12.894], ["Mo", 6.846, 2.275, 12.992], ["Mo", 7.378, 12.653, 13.128], ["Mo", 7.923, 9.927, 13.275], ["Mo", 8.456, 7.264, 13.398], ["Mo", 8.97, 4.584, 13.522], ["Mo", 0.045, 1.906, 13.614], ["Mo", 0.577, 12.248, 13.752], ["Mo", 1.115, 9.543, 13.866], ["Mo", 1.614, 6.893, 13.985], ["Mo", 2.141, 4.221, 14.115], ["Mo", 2.667, 1.537, 14.234], ["Mo", 3.196, 11.866, 14.354], ["Mo", 3.711, 9.188, 14.485], ["Mo", 4.228, 6.526, 14.624], ["Mo", 4.754, 3.839, 14.753], ["Mo", 5.278, 1.162, 14.878], ["Mo", 5.808, 11.49, 15.0], ["Mo", 6.333, 8.808, 15.137], ["Mo", 6.864, 6.137, 15.269], ["Mo", 7.391, 3.448, 15.403], ["Mo", 7.922, 0.778, 15.53], ["Mo", 8.45, 11.094, 15.66], ["Mo", 8.976, 8.422, 15.793], ["Mo", 0.051, 5.746, 15.912], ["Mo", 0.572, 3.07, 16.044], ["Mo", 1.1, 0.399, 16.162], ["Mo", 1.618, 10.719, 16.292], ["Mo", 2.144, 8.043, 16.418], ["Mo", 2.666, 5.367, 16.542]], "upper_crystal": {"fills_the_heights_above_A": 16.606, "vectors_A": [[9.4523, 0.0, 0.0], [0.0, 12.991, 0.0], [0.5251, -2.6746, 0.1274]], "atoms_A": [["Mo", 2.666, 5.367, 16.542]]}}, "run_times": ["relaxations of the guest in the boundary's holes, on the learned potential PET-MAD (257 atoms): 922 s on 32 vCPUs (AMD EPYC).", "r²SCAN relaxation of the boundary with its guest, in our DFT code (257 atoms): 22 s on one H200.", "r²SCAN single points of the grains' perfect crystals, in our DFT code, 2 runs (1 atoms): 8 to 14 s each on one H200.", "r²SCAN relaxation of the clean boundary, in our DFT code (255 atoms): 17 s on one H200.", "relaxations of the guest in the perfect crystal's holes, on the learned potential PET-MAD (145 atoms): 72 s on 32 vCPUs (AMD EPYC).", "r²SCAN relaxation of the guest in the perfect crystal, in our DFT code, 3 runs (144 to 145 atoms): 22 to 33 s each on one H200.", "r²SCAN single point of the perfect supercell, in our DFT code, 2 runs (144 atoms): 8 to 79 s each on one H200.", "r²SCAN single point of the guest in the perfect crystal, in our DFT code (145 atoms): 90 s on one H200.", "PBEsol relaxation of the bulk, in our DFT code (1 atoms): 7 s on 16 vCPUs (AMD EPYC).", "PBEsol single point of the guest in the perfect crystal, in our DFT code (145 atoms): 57 s on one H200.", "PBEsol single point of the perfect supercell, in our DFT code (144 atoms): 38 s on one H200.", "RPBE relaxation of the bulk, in our DFT code (1 atoms): 9 s on 16 vCPUs (AMD EPYC).", "RPBE single point of the guest in the perfect crystal, in our DFT code (145 atoms): 58 s on one H200.", "RPBE single point of the perfect supercell, in our DFT code (144 atoms): 38 s on one H200.", "r²SCAN single point of the bicrystal with its guests, in our DFT code (257 atoms): 142 s on one H200.", "PBEsol single point of the bicrystal with its guests, in our DFT code (257 atoms): 72 s on one H200.", "PBEsol single points of the grains' perfect crystals, in our DFT code (1 atoms): 10 s on one H200.", "RPBE single point of the bicrystal with its guests, in our DFT code (257 atoms): 74 s on one H200.", "RPBE single points of the grains' perfect crystals, in our DFT code (1 atoms): 11 s on one H200.", "r²SCAN single point of the bicrystal, in our DFT code (255 atoms): 132 s on one H200.", "PBEsol single point of the bicrystal, in our DFT code (255 atoms): 97 s on one H200.", "RPBE single point of the bicrystal, in our DFT code (255 atoms): 71 s on one H200.", "r²SCAN transmission in our DFT code, 2 runs (363 to 364 atoms): 369 to 380 s each on one H200.", "PBEsol transmission in our DFT code, 2 runs (363 to 364 atoms): 322 to 334 s each on one H200.", "LAK transmission in our DFT code, 2 runs (363 to 364 atoms): 389 to 395 s each on one H200.", "r²SCAN relaxation of the boundary with its guests taken out again, in our DFT code (255 atoms): 26 s on one H200."]}